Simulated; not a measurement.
{"formula": "Ba8PdAu2", "space_group": "C2/m", "property": "orbital make-up of the electronic states", "method": {"name": "r²SCAN, with Löwdin's projections of the states", "program": "our DFT code", "known_error": "In our tests on 61 crystals, our DFT code and VASP agreed within 0.05 eV on a centre and 1 point on a share nine times in ten, but another choice of orbitals often changes a share by 10 to 60% of itself, and typically moves a centre by 0.1 eV, or by 0.3 for an early metal's d and 0.7 for a metal's p."}, "notes": ["Our DFT code projects the states on free atoms' orbitals, made orthogonal by Löwdin's method, and our own script averages over energy, so counts and shares are approximate.", "A shell's centre is the mean energy of the middle 80% of its filled states, over all its element's atoms, and its marks are the means around their 10% and 90% points. Its count includes its share of the bonds, so a formally empty shell has one too.", "Energies are from the Fermi level, and states are counted down to −12 eV, or −17 for Ba 5p. A shell may have gaps between its marks, so its centre is a mean and needn't be a level. Weight in a distant band can pull a mark far out, and the centre too.", "Densities of states are of both spins, and are converged to about 5%, except beside narrow peaks and in dips. Those at the Fermi level are averaged over about 0.1 eV, so beside a steep edge they take in its tail.", "The rest of the states lies in shells that aren't named, such as most elements' outer s, or in no orbital, as between the atoms. Most metals' empty p shells aren't projected on, so their neighbours' counts and shares take in part of that weight.", "The empty d shell of Ba is projected on for the shares, and not for the counts.", "The d shell of Ba is wide enough to take in part of the neighbours' states, so its weight at the Fermi level can be too high.", "These states are calculated without spin–orbit coupling, which would split Au 5d and Ba 5p."], "values": {"filled_shells": {"Ba 5p": {"electrons_per_atom": 6.0, "centre_eV": -14.62, "lower_mark_eV": -14.9, "upper_mark_eV": -14.4}, "Pd 4d": {"electrons_per_atom": 9.7, "centre_eV": -3.1, "lower_mark_eV": -3.2, "upper_mark_eV": -3.0}, "Au 5d": {"electrons_per_atom": 9.8, "centre_eV": -4.74, "lower_mark_eV": -4.8, "upper_mark_eV": -4.7}}, "states_at_the_fermi_level_per_eV_per_atom": 0.98, "mean_states_per_eV_per_atom_in_ranges_from_the_fermi_level": {"−1.5 to 0 eV": 0.73, "−0.3 to 0 eV": 0.8, "0 to 0.3 eV": 1.14, "0 to 1.5 eV": 1.54}, "shares_at_the_fermi_level_percent": {"Ba 5d": 79, "Au 5d": 1, "the rest": 20}, "states_at_the_fermi_level_per_eV_per_atom_of_its_element": {"Ba 5d": 1.07, "Pd 4d": 0.053, "Au 5d": 0.035}}, "structure": {"cell": {"a": 14.066, "b": 10.172, "c": 7.953, "beta": 108.28}, "sites": [["Ba", "4i", 0.1357, 0, 0.7523], ["Ba", "4i", 0.4259, 0, 0.2413], ["Ba", "8j", 0.1457, 0.2062, 0.2512], ["Pd", "2a", 0, 0, 0], ["Au", "4i", 0.3105, 0, 0.5422]], "relaxed_in": "r²SCAN", "starting_structure": "a calculated one from the Alexandria database"}, "ground_state": {"method": "r²SCAN", "program": "our DFT code", "energy_above_hull_meV_per_atom": 23, "magnetic_order": "none"}, "notes_on_the_results": {"notes": ["Within 1.5 eV of the Fermi level the density of states, per eV and atom and averaged over about 0.1 eV, is highest (1.88) at +0.95 eV. Unaveraged, it is under 0.002, as in a gap or a very light band, from about −2.08 to −1.48 eV."]}, "run_times": {"this_property": ["Our DFT code, r²SCAN single point with density of states, 2 runs (11 atoms, 5×5×5 k-mesh, 576-point k-mesh for the density of states): 63 to 66 s each on 16 vCPUs (AMD EPYC).", "Of these, the runs added for the analysis of the shells (methods run: r²SCAN) used 17 vCPU-minutes.", "Of these, the runs added for the analysis of the Fermi level (methods run: r²SCAN) used 18 vCPU-minutes.", "A calculation may also rest on runs that weren't added for it."]}}